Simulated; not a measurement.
{"series": "Guests making the same hops into vacancies of amorphous W₆₄B₂₀N₁₆, in which only the guest changes", "guest": "Y", "host": "amorphous W₆₄B₂₀N₁₆", "what": "One Y atom on a site of W, hopping into a vacancy of that site's element beside it. A real glass needn't diffuse by vacancies, which can close up, above all when it's warm.", "method": "Plane-wave PAW DFT in our DFT code, in neutral cells at the host's own lattice, with a Gaussian smearing of 0.1 eV and no vibrational terms. r²SCAN relaxed the atoms to about 0.025 eV/Å, and ran climbing-image elastic bands to 0.06, at the one k-point (¼, ¼, ¼) and without the program's default test that a top has only one unstable direction. Its energies are single points with a search for lower electronic states, on a shifted 2×2×2 mesh, with a smooth cutoff centred on 510 eV, and are extrapolated to no smearing. PBEsol and RPBE have the same structures, scaled to the host's volume in that functional, with no relaxation or search of their own, so a very low barrier can come out negative. They start from r²SCAN's state, or for a foreign guest from V to Ni afresh, with a moment on it.", "search": "The learned potential PET-MAD-S 1.6 tried 24 random vacancies, each with up to three of its nearest like atoms. 24 stayed open at both ends of a hop with a barrier, and each took its easiest such hop. r²SCAN ran 12 of them for the host's own atom, and these are among those that it confirmed. So they aren't a fair sample of all its sites, and probably favour that atom over a guest. A guest starts from that atom's band. The potential also relaxed three bowed paths for it, and r²SCAN ran the lowest that went another way, if that was about as low. Other neighbours' hops, and the vacancy's way back round the guest, weren't tried.", "definitions": "The substitution energy is that of exchanging a host atom for the guest, with both elements as reservoirs. It and the binding count from any lower state to which the host relaxed once its atom was put back (host_settled_by_eV). A vacancy's formation energy is against its own element too. The binding is positive where the guest makes the vacancy cheaper to form. The barrier is the path's top over its start. The activation over the host's own atom is the guest's barrier, less that atom's on the same hop and less the binding. An element's reference is its crystal, relaxed in each functional: hexagonal close-packed Y (μB an atom: 0.7 in r²SCAN, though the real metal is no magnet); body-centred cubic W. A rate is (kT/h) exp(−barrier/kT), with that prefactor assumed, for a guest that is already at the start. It ignores the hop back, and so is no rate of diffusion. Neighbours lie within 0.45 Å of the sum of the two covalent radii. Charges and volumes are Bader's, and are null where the program warned of unstable basins at or beside the guest, and for Be, whose charges proved erratic. Moments are Hirshfeld's, and in a host that is otherwise no magnet a small one on the cell alone may be an artefact. atoms_near lists those within 3.6 Å of the guest, by their x, y and z from it in Å. band is at the one k-point, and gives each image's distance of the guest from its start in Å, and its energy in eV. Of the other bands, an unfinished one was usually stopped as too high, so its top is no saddle, and one to no well ends under 0.05 eV below its top. band's_warnings are the program's own codes. estimated_change_at_a_relaxed_volume_eV comes from the pressures and the bulk modulus, and isn't included in any value.", "lab_check": "This sort of host hasn't been checked. In metallic glasses, changes between guests in the main method's mean activation over the host's own atom missed those in measured activation energies of diffusion by 105% of their size.", "known_errors": "Sites differ, and one guest's barriers in one host scatter by a median 60% of their mean. A missed path leaves a barrier too high. Twice as many bowed paths from another seed moved 48 barriers by a mean of 0.000 eV (0.0% of their mean size). Going from the one k-point to the mesh moved 1309 barriers of voids and vacancies by a mean of 0.05 eV (5% of their mean size), and a 3×3×3 mesh then moved 16 voids' barriers by a mean of 0.02 eV (1% of their mean size). VASP's r²SCAN, on the same structures, differed from 23 barriers by a mean of 0.005 eV (0.5% of their mean size). The test of a top's order left 13 voids' barriers unchanged, 12 of them in metallic glasses. Three more, in trial cells of nitrides, gave no comparison, as the repeat found a lower start. No larger cell was tried.", "the_host": {"cells": "3 periodic cells with no surface, chosen from four or five for a low energy and no strong Bragg peak, though so small a cell can be partly ordered or demixed. Learned potentials quenched them from the melt (NEP89, under 1 GPa, at about 10 and 200 K/ps; PET-MAD-S 1.6 at about 400 K/ps), with springs to keep hot anions from pairing. The learned PET-MAD-S 1.6 annealed each briefly and kept whichever of 630 or more local disturbances, swaps of unlike atoms among them, lowered it, and r²SCAN relaxed it to about zero stress. Such a glass can still settle further, and a deposited film can be more porous, less pure or crystalline.", "atoms_in_a_cell": {"B": 22, "N": 18, "W": 70}, "in_r²SCAN_without_spin": {"density_g_cm3": 16.06, "one_cell's_rough_bulk_modulus_GPa": 290, "states_at_the_Fermi_level_per_eV_and_atom": 0.43, "mean_Bader_charges_e": {"B": -0.95, "N": -1.54, "W": 0.7}}}, "over_the_hops": {"on_W_sites": {"substitution_energy_eV": {"count": 4, "mean": {"r²SCAN": 0.65, "PBEsol": 0.6, "RPBE": 0.63}, "r²SCAN's_range": [-0.33, 2.22], "r²SCAN's_standard_error": 0.57, "methods'_agreement_beyond_0.05_eV": {"on_each_member's_sign": {"agree": 3, "disagree": 0, "too_close_to_tell": 1}, "on_each_pair's_order": {"agree": 6, "disagree": 0}}}, "binding_to_the_vacancy_eV": {"count": 2, "mean": {"r²SCAN": 0.94, "PBEsol": 0.92, "RPBE": 0.93}, "r²SCAN's_range": [0.84, 1.03], "r²SCAN's_standard_error": 0.09, "methods'_agreement_beyond_0.05_eV": {"on_each_member's_sign": {"agree": 2, "disagree": 0}, "on_each_pair's_order": {"agree": 1, "disagree": 0}}}, "barrier_eV": null, "activation_over_the_host's_own_atom_eV": null}}, "hops": [{"hop": 1, "cell": 2, "between_sites_of": "W", "no_barrier": "From both sites the guest relaxed to within 1 Å of one place, so it makes no hop between them.", "substitution_energy_eV": {"r²SCAN": -0.33, "PBEsol": -0.31, "RPBE": -0.19}, "binding_to_the_vacancy_eV": {"r²SCAN": 0.84, "PBEsol": 0.78, "RPBE": 0.82}, "barrier_of_the_host's_own_atom_eV": {"r²SCAN": 1.01, "PBEsol": 0.71, "RPBE": 0.78}, "vacancy's_formation_energy_with_no_guest_eV": {"r²SCAN": 1.49, "PBEsol": 1.82, "RPBE": 1.51}, "in_r²SCAN": {"with_no_vacancy": {"distance_from_the_site_Å": 0.4, "neighbours": {"B": {"count": 3, "shortest_Å": 2.5, "mean_Å": 2.76}, "N": {"count": 3, "shortest_Å": 2.17, "mean_Å": 2.53}, "W": {"count": 14, "shortest_Å": 2.77, "mean_Å": 3.24}}, "charge_e": 1.59, "volume_Å³": 12.4, "moment_μB": 0.0}, "at_the_start": {"neighbours": {"B": {"count": 2, "shortest_Å": 2.5, "mean_Å": 2.53}, "N": {"count": 3, "shortest_Å": 2.34, "mean_Å": 2.43}, "W": {"count": 12, "shortest_Å": 2.78, "mean_Å": 3.32}}, "charge_e": 1.69, "volume_Å³": 12.9, "moment_μB": 0.0, "atoms_near": "N -1.21 -0.54 -1.93; N 2.23 -0.79 -0.32; B -0.37 2.44 -0.42; N 0.41 -2.49 0.33; B -1.76 0.34 1.84; W 1.56 -0.18 -2.30; W -1.31 -2.19 1.49; W 1.83 -1.70 1.64; W -0.59 2.42 1.78; W -0.96 1.61 -2.45; W 0.07 0.12 3.19; W -2.79 -1.66 -0.84; W -2.64 2.10 0.27; B 2.34 0.25 2.53; B 2.52 2.17 -1.03; W 1.99 -2.71 -0.97"}}}, {"hop": 2, "cell": 2, "between_sites_of": "W", "no_barrier": "From both sites the guest relaxed to within 1 Å of one place, so it makes no hop between them.", "no_binding": "The guest's places with and without the vacancy are 2.1 Å apart, so the difference between two sites would count as binding.", "doubts": ["At the start, the guest lies over 1 Å from its place in the hop of the host's own atom."], "substitution_energy_eV": {"r²SCAN": 0.7, "PBEsol": 0.61, "RPBE": 0.68}, "barrier_of_the_host's_own_atom_eV": {"r²SCAN": 1.18, "PBEsol": 1.02, "RPBE": 1.04}, "vacancy's_formation_energy_with_no_guest_eV": {"r²SCAN": 1.67, "PBEsol": 1.92, "RPBE": 1.61}, "in_r²SCAN": {"with_no_vacancy": {"distance_from_the_site_Å": 0.4, "neighbours": {"B": {"count": 4, "shortest_Å": 2.53, "mean_Å": 2.68}, "N": {"count": 1, "shortest_Å": 2.24, "mean_Å": 2.24}, "W": {"count": 12, "shortest_Å": 2.88, "mean_Å": 3.14}}, "charge_e": 1.53, "volume_Å³": 12.2, "moment_μB": 0.0}, "at_the_start": {"neighbours": {"B": {"count": 2, "shortest_Å": 2.41, "mean_Å": 2.5}, "N": {"count": 2, "shortest_Å": 2.41, "mean_Å": 2.6}, "W": {"count": 13, "shortest_Å": 2.91, "mean_Å": 3.32}}, "charge_e": 1.64, "volume_Å³": 13.5, "moment_μB": 0.0, "atoms_near": "N 1.81 0.24 1.57; B -0.66 1.90 1.33; B -1.11 -1.88 -1.39; N 0.65 0.32 -2.71; W 2.67 -1.10 0.42; W -2.80 -0.84 -0.06; W 2.09 1.32 -1.68; W 1.50 -1.54 -2.20; N 0.02 -2.70 1.48; W 0.31 3.12 -0.16; W 0.57 -3.08 -0.43; W -2.56 1.89 0.20; W -1.80 0.58 2.60; W 1.04 1.72 2.65"}}}, {"hop": 3, "cell": 3, "between_sites_of": "W", "no_barrier": "From both sites the guest relaxed to within 1 Å of one place, so it makes no hop between them.", "substitution_energy_eV": {"r²SCAN": 0.01, "PBEsol": 0.1, "RPBE": 0.05}, "binding_to_the_vacancy_eV": {"r²SCAN": 1.03, "PBEsol": 1.05, "RPBE": 1.04}, "barrier_of_the_host's_own_atom_eV": {"r²SCAN": 0.77, "PBEsol": 0.74, "RPBE": 0.65}, "vacancy's_formation_energy_with_no_guest_eV": {"r²SCAN": 1.85, "PBEsol": 2.05, "RPBE": 1.83}, "in_r²SCAN": {"with_no_vacancy": {"distance_from_the_site_Å": 0.3, "neighbours": {"B": {"count": 1, "shortest_Å": 2.59, "mean_Å": 2.59}, "N": {"count": 2, "shortest_Å": 2.24, "mean_Å": 2.25}, "W": {"count": 14, "shortest_Å": 2.79, "mean_Å": 3.21}}, "charge_e": 1.57, "volume_Å³": 12.4, "moment_μB": 0.0}, "at_the_start": {"neighbours": {"B": {"count": 1, "shortest_Å": 2.68, "mean_Å": 2.68}, "N": {"count": 2, "shortest_Å": 2.26, "mean_Å": 2.33}, "W": {"count": 13, "shortest_Å": 2.78, "mean_Å": 3.23}}, "charge_e": 1.63, "volume_Å³": 13.3, "moment_μB": 0.0, "atoms_near": "N -0.82 1.95 -0.79; N 1.78 0.88 -1.32; B 1.45 -1.98 -1.08; W -0.07 -2.74 0.47; W 1.00 -0.43 -2.80; W 2.33 -1.69 1.09; W -1.84 2.32 0.89; W 0.93 2.62 1.37; W -2.25 0.95 -1.95; W 0.48 2.14 -2.33; W 3.01 0.95 0.51; W -2.54 -1.86 -0.60; W -0.04 -1.54 2.85; W -0.26 1.07 3.24"}}}, {"hop": 4, "cell": 3, "between_sites_of": "W", "no_barrier": "From both sites the guest relaxed to within 1 Å of one place, so it makes no hop between them.", "no_binding": "The guest's places with and without the vacancy are 1.3 Å apart, so the difference between two sites might count as binding.", "substitution_energy_eV": {"r²SCAN": 2.22, "PBEsol": 2.01, "RPBE": 1.97}, "barrier_of_the_host's_own_atom_eV": {"r²SCAN": 0.58, "PBEsol": 0.49, "RPBE": 0.55}, "vacancy's_formation_energy_with_no_guest_eV": {"r²SCAN": 2.36, "PBEsol": 2.52, "RPBE": 2.25}, "in_r²SCAN": {"with_no_vacancy": {"distance_from_the_site_Å": 0.5, "neighbours": {"B": {"count": 5, "shortest_Å": 2.35, "mean_Å": 2.56}, "W": {"count": 13, "shortest_Å": 2.82, "mean_Å": 3.25}}, "charge_e": 1.5, "volume_Å³": 12.5, "moment_μB": 0.0}, "at_the_start": {"neighbours": {"B": {"count": 5, "shortest_Å": 2.33, "mean_Å": 2.71}, "W": {"count": 13, "shortest_Å": 2.74, "mean_Å": 3.38}}, "charge_e": 1.52, "volume_Å³": 13.7, "moment_μB": 0.0, "atoms_near": "B -2.09 -1.05 0.03; B 0.89 2.40 0.23; B 0.13 0.09 2.72; B 1.98 -0.59 1.80; W 0.70 -1.88 -1.87; W -0.95 2.21 1.58; W 2.82 0.71 -0.47; B 0.09 -2.94 1.18; W -3.13 0.93 -0.21; W 1.88 1.77 2.02; W -1.61 -1.82 2.33; W 2.38 -2.47 0.45; W -0.72 3.30 -0.91; N -2.76 1.29 1.75; W 1.79 0.72 -3.00"}}}], "run_times": ["r²SCAN relaxations and elastic bands in our DFT code, for a hop into a vacancy, 4 runs (109 atoms): 33 to 39 s each on one H200.", "searches for lower electronic states, and single points in r²SCAN, PBEsol and RPBE, in our DFT code, 7 runs (109 to 110 atoms): 34 to 102 s each on one H200.", "a search for paths on the learned potential PET-MAD-S 1.6, 4 runs (109 atoms): 43 to 80 s each on 4 vCPUs (AMD EPYC).", "r²SCAN relaxations and elastic bands in our DFT code, for a hop into a vacancy, 4 runs (109 atoms): 17 to 21 s each on one H100.", "searches for lower electronic states, and single points in r²SCAN, PBEsol and RPBE, in our DFT code, 8 runs (109 to 110 atoms): 30 to 48 s each on one H100.", "r²SCAN relaxations in our DFT code, of a guest on the host's site, 4 runs (110 atoms): 208 to 333 s each on 8 vCPUs (AMD EPYC 9755, Intel Xeon 6975P-C).", "r²SCAN relaxation of an element's crystal in our DFT code, 2 runs (1 to 2 atoms): 9 to 22 s each on 8 vCPUs (AMD EPYC).", "PBEsol relaxation of an element's crystal in our DFT code, 2 runs (1 to 2 atoms): 7 to 14 s each on 8 vCPUs (AMD EPYC).", "RPBE relaxation of an element's crystal in our DFT code, 2 runs (1 to 2 atoms): 8 to 13 s each on 8 vCPUs (AMD EPYC)."]}